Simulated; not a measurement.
{"formula": "Na2Mg2FeH8", "space_group": "Pbam", "property": "surface energy and band edges", "of": {"face": "(1 1 0)", "termination": "H, with 2 Na at 0.31 Å beneath it as cut"}, "method": {"name": "r²SCAN on a slab, with HSE06 for the band edges that are marked so", "program": "dft", "known_error": "In our tests on ten faces, ionisation energies were on average 0.4 eV off in HSE06 and 0.8 in r²SCAN, and up to 1.1 and 1.7 too low (MgO), and seven faces' affinities 0.3 and 0.4 eV off on average, and up to 0.9 and 1.2; the surface energy is untested."}, "notes": ["The band edges are the crystal's own, and leave out the face's states in the gap.", "The cut breaks 18.7 Na–H (2.31 to 2.48 Å) and 3.7 Mg–H (1.93 Å) bonds per nm², besides 3.7 Na–H (2.79 Å) contacts, for the two new faces together.", "The slab is bare and stoichiometric. A learned potential (PET-OMat) chose its cut and starting positions, from which r²SCAN relaxed it, with its middle held. A reconstruction may have been missed.", "The remaining notes are on the crystal's structure and ground state.", "The gap in r²SCAN is typically 20 to 30% too narrow, by our tests."], "caution": "Some of these results are doubtful; see the notes after them.", "values": {"surface_energy_J_per_m2": 0.46, "ionisation_energy_eV": 3.38, "electron_affinity_eV": 1.02, "ionisation_energy_hse06_eV": 4.5, "electron_affinity_hse06_eV": 0.46, "gap_at_face_eV": 2.18, "filled_surface_states_above_valence_top_eV": 0.18, "tensile_surface_stress_averaged_over_directions_N_per_m": 0.6, "outer_atoms_move_out_from_slab_middle_A": {"H": -0.04}}, "structure": {"cell": {"a": 5.243, "b": 10.894, "c": 4.435}, "sites": [["Na", "4g", 0.0007, 0.3598, 0], ["Mg", "4h", 0.0371, 0.129, 0.5], ["Fe", "2a", 0, 0, 0], ["H", "4g", 0.0336, 0.1454, 0], ["H", "4h", 0.1449, 0.7191, 0.5], ["H", "8i", 0.216, 0.9882, 0.2436]], "relaxed_in": "r²SCAN", "starting_structure": "a calculated one from the Materials Cloud three-dimensional crystals database, as copied in the data set Massive Atomic Diversity", "slab": {"atoms": 130, "thickness_A": 23.6, "surface_cell": {"a": 4.44, "b": 12.09, "gamma": 90.0}}}, "ground_state": {"method": "r²SCAN", "program": "dft", "energy_above_hull_meV_per_atom": 0, "magnetic_order": "none"}, "notes_on_the_results": {"notes": ["The band edges in HSE06 rest on its gap for the crystal, of 4.03 eV. If this gap lies between the filled and the empty d levels of Fe, HSE06 may overstate it, since in pyrite it sets such levels over 1 eV farther apart than GW does (Zhang and Jiang, 2021, Front. Chem. 9, 747972)."]}, "run_times": {"this_property": ["The learned potential PET-OMat, first guess at the structure, which DFT may not use (26 atoms): 10 s on 4 vCPUs (AMD EPYC).", "The learned potential PET-OMat, screening and relaxations of candidate slabs, 4 runs: from 82 s (at most 128 atoms, 1 face) to 7.5 min (at most 128 atoms, 12 faces) on 16 vCPUs (AMD EPYC), summing to 15 min.", "r²SCAN relaxation in a fixed cell, 6 runs (cell with vacuum): from 10 s (26 atoms, 16 k-points, 4 steps) to 38 s (78 atoms, 8 k-points, 6 steps) on 16 vCPUs (AMD EPYC), summing to 2.6 min.", "r²SCAN single point, 4 runs (cell with vacuum): from 11 s (52 atoms, 20 k-points) to 29 s (130 atoms, 10 k-points) on 16 vCPUs (AMD EPYC), summing to 80 s.", "r²SCAN single point, 8 runs: from 10 s (26 atoms, 60 k-points) to 44 s (52 atoms, 10 k-points, cell with vacuum) on 4 vCPUs, summing to 3.1 min.", "r²SCAN single point with band energies, 3 runs (cell with vacuum): from 31 s (52 atoms, 20 k-points, bands at 33 k-points) to 62 s (78 atoms, 10 k-points, bands at 21 k-points) on 16 vCPUs (AMD EPYC), summing to 2.6 min.", "r²SCAN single point with band energies, 2 runs (26 atoms, bands at 1 k-point): 8 s (24 k-points) and 10 s (75 k-points) on 4 vCPUs (AMD EPYC).", "HSE06 single point with band energies (26 atoms, 75 k-points, bands at 3 k-points): 29 s on 16 vCPUs (AMD EPYC).", "HSE06 single point, 3 runs (cell with vacuum): from 14 s (26 atoms, 9 k-points) to 60 s (52 atoms, 6 k-points) on 16 vCPUs (AMD EPYC), summing to 1.8 min.", "Together these used 6.6 vCPU-hours.", "These runs were for 3 cuts of its faces together."]}}